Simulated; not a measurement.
{"formula": "Fr2KHoCl6", "space_group": "Fm-3m", "property": "refractive index and optical absorption", "method": {"name": "r²SCAN+rVV10 by independent particles, moved to HSE06's gap, without excitons, local fields, phonons or spin–orbit coupling", "program": "our DFT code", "known_error": "We have no test with 4f electrons held in the core, and in our tests on 54 other crystals with direct gaps over 1.2 eV, it missed the refractive index measured below the gap by 3% on average."}, "notes": ["The 4f electrons of Ho are held in the core, so every transition from or to them is missing, and the real crystal can absorb light below these onsets.", "The onsets rest on HSE06's gap, which is too narrow in such halides, and leave out excitons, which lower a real edge and so take back part of that error. In our tests on five, that gap lay from 1.5 eV under the measured edge of absorption to 0.3 above it.", "The remaining notes are on the crystal's structure and ground state.", "Nearly all the compounds of Fr from which the hull is built are copies of like elements' compounds, so a missing competing phase is likelier than usual.", "Ho is calculated as trivalent, with its 4f electrons held in the core, so their moment and levels are left out. Its PAW file is pslibrary's, regenerated with an added f projector that was set by agreement with VASP.", "The gap in r²SCAN+rVV10 is usually too narrow, but the 4f levels that are left out, above all Pr's and Tb's, can really lie inside a wide gap, and make the real one narrower still.", "The ground state's values with spin–orbit coupling are our DFT code's without it, plus the changes that VASP finds in r²SCAN, since our DFT code can't add it with our PAW files that hold 4f electrons in the core."], "structure": {"cell": {"a": 11.077}, "sites": [["Fr", "8c", 0.25, 0.25, 0.25], ["K", "4a", 0, 0, 0], ["Ho", "4b", 0.5, 0.5, 0.5], ["Cl", "24e", 0.2652, 0, 0]], "relaxed_in": "r²SCAN+rVV10", "starting_structure": "a guess, made by putting other elements into another crystal's structure, with its cell estimated from like compounds, by learned potentials and a fit to DFT's volumes"}, "values": {"refractive_index_at_long_wavelengths": 1.66, "electronic_permittivity": 2.77, "refractive_index_at_589_nm": 1.69, "abbe_number": 45, "onset_of_direct_absorption_at_1_per_μm_eV": 6.6, "onset_above_band_gap_eV": 0.19, "onset_of_direct_absorption_at_10_per_μm_eV": 6.85, "direct_absorption_at_589_nm_per_μm": 0, "efficiency_of_an_ideal_solar_cell_0.5_μm_thick_by_direct_absorption_percent": 0.0}, "ground_state": {"method": "r²SCAN+rVV10", "program": "our DFT code", "energy_above_hull_meV_per_atom": 0, "magnetic_order_without_4f_moments": "none"}, "notes_on_the_results": {"notes": ["Every transition is moved up by 0.70 eV, which makes the least direct gap 6.41 eV, as in HSE06. That is also its band gap.", "The transition across r²SCAN+rVV10's least direct gap, at Γ, is forbidden or nearly so: its Kane energy 2|p|²/m is under 0.01 eV. The first transition at that point whose mean Kane energy is 1 eV or more lies 0.17 eV higher.", "Up to 13 eV, the mean ε₂, smoothed by 0.1 eV, has 5 peaks, of which the lowest in energy and the most prominent are 4.5 at 7.3 eV, 3.2 at 9.1 eV, 4.5 at 9.7 eV and 4.4 at 10.6 eV."]}, "run_times": {"this_property": ["Our DFT code, HSE06 single point with band energies (10 atoms, 16 k-points, bands at 2 k-points): 36 s on 16 vCPUs (AMD EPYC).", "Our DFT code, r²SCAN+rVV10 single point with independent-particle optics, 2 runs (10 atoms, 4×4×4 k-mesh): 41 s (1 k-point for the optics, 41 empty bands) and 3.9 min (69 empty bands, k·p interpolation between the k-points) on 4 vCPUs (Intel Xeon).", "Together these used 28 vCPU-minutes."]}}